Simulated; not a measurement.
{"subject": "Segregation of Ni to the coincidence interface of Mo(110) with Ti-terminated TiN(111)", "series": ["Guests at the coincidence interface of Mo(110) with Ti-terminated TiN(111), in which the guest changes", "Ni at the interfaces of Mo (bcc), in which the other material or the faces that meet changes"], "method": "Plane-wave PAW r²SCAN, at a cutoff of 510 eV, with no spin–orbit coupling, zero-point energy or entropy. The periodic cell has 175 sites and one guest for every 0.98 nm² of the interface, 7.7 Å from its images. Its size is fixed, and its second interface, whose atoms are held, is 13.5 Å away across the Mo. The learned potential PET-MAD proposed forms at the interface from 43 starts. r²SCAN relaxed 8 of those forms, mostly the likeliest to be lowest. The perfect crystal, in a cell of 128 sites, was searched likewise. The starts had the guest both on sites and in holes, and an atom that it replaces goes to the perfect crystal. A guest beside a vacancy wasn't tried, and a large one may lie lower there. Nor was it tried on the sites of the TiN or inside that, where it may lie lower. Relaxations ran to 0.015 eV/Å, looser than the program's default, on 4 k-points with a Gaussian smearing of 0.25 eV. Each energy is a single point on 24 k-points, at a smearing of 0.15 eV, with a search for lower electronic states, extrapolated to no smearing. In those the program solves a few k-points and interpolates to the rest, which isn't its default, and the search's trials take a coarser mesh. The other cells' meshes are about as dense. The other methods are such single points on r²SCAN's lowest structures, scaled to their own volume of Mo: PBEsol (480 eV, lengths × 0.9932) and RPBE (480 eV, lengths × 1.008). Neighbours are an element's atoms up to 1.25 times as far as its nearest. A segregation energy is a form's energy less that of the guest's lowest form in the perfect crystal, so a negative one means that the interface binds it. Whether the guest would dissolve or precipitate isn't tested.", "known_errors": "In our tests on 6 cases at interfaces, twice the area moved the lowest segregation energy by 0.04 eV on average (8% of the mean size, and at most 0.11 eV), and the change in the work of separation by 0.07 eV on average (8% of the mean size, and at most 0.18 eV). Harder searches on other potentials found a form over 0.05 eV lower, in the bulk or at the interface, in none of 20 random cases, and on the faces in 4 of 20. None of those tests had a compound wire or SiO2. ", "lab_check": "Too few measurements could be compared to pass or fail our segregation energies at interfaces. Against the only one, a loosely measured enthalpy at Al's interface with Al₂O₃, r²SCAN bound the guest too weakly, by 57% of the measured size.", "clean_interface": {"method": "r²SCAN", "surface_cells_of_wire_and_partner": [14, 13], "angle_between_their_shortest_lattice_vectors_deg": 0.8, "wire_strain_percent": 0, "partner_principal_strains_percent": [0.2, -2.7], "wire_thickness_A": 13.5, "partner_thickness_A": 9.7, "wire_atoms_in_a_full_layer": 14, "wire_atoms_added_at_the_interface": 0, "wires_outer_layers": [{"atoms": 14, "spacing_from_the_partners_first_layer_A": 2.35}], "pairs_across_the_interface": {"Mo-N": {"shortest_A": 3.59}, "Mo-Ti": {"shortest_A": 2.71, "within_3.77_A": {"pairs_per_nm2": 51.9, "mean_A": 3.07}}}, "work_of_separation_J_m2": 5.09, "work_of_parting_one_layer_within_the_wire_J_m2": 6.05, "found_by": "learned potentials' searches over translations and the number of the wire's atoms, with the lowest forms relaxed in r²SCAN. The orientation and termination were chosen, and the interface was kept sharp."}, "in_the_perfect_crystal": [{"form": "in place of Mo", "r²SCAN": {"site_without_the_guest": {"neighbours": "14 Mo at a mean 2.91 Å", "Voronoi_volume_A3": 15.6}, "guest_to_neighbours_A": {"Mo": [2.73, 2.73, 2.73, 2.73, 2.73, 2.74, 2.74, 2.74, 3.09, 3.09, 3.1, 3.1, 3.1, 3.1]}, "guest_Voronoi_volume_A3": 15.5, "largest_move_of_the_host_A": 0.06, "guest_Bader_charge_e": -0.45, "guest_Hirshfeld_moment_muB": 0.0}, "PBEsol": {"guest_Hirshfeld_moment_muB": 0.0}, "RPBE": {"guest_Hirshfeld_moment_muB": 0.0}}], "at_the_interface": [{"form": "in place of Mo, 1.2 Å from the plane", "such_places_per_nm2": 1.02, "r²SCAN": {"site_without_the_guest": {"neighbours": "10 Mo at a mean 2.89 Å, 3 Ti at a mean 2.97 Å and 3 N at a mean 4.15 Å", "Voronoi_volume_A3": 16.2}, "guest_to_neighbours_A": {"Mo": [2.66, 2.66, 2.69, 2.69, 2.75, 2.82, 3.04, 3.07, 3.08, 3.23], "Ti": [2.69, 3.01, 3.09], "N": [3.56, 4.36]}, "guest_Voronoi_volume_A3": 15.9, "largest_move_of_the_host_A": 0.08, "guest_Bader_charge_e": -0.73, "guest_Hirshfeld_moment_muB": 0.0, "segregation_energy_eV": -0.44}, "PBEsol": {"guest_Hirshfeld_moment_muB": 0.0}, "RPBE": {"guest_Hirshfeld_moment_muB": 0.0}}, {"form": "in place of Mo, 1.2 Å from the plane", "such_places_per_nm2": 1.02, "r²SCAN": {"site_without_the_guest": {"neighbours": "10 Mo at a mean 2.89 Å, 3 Ti at a mean 2.96 Å and 3 N at a mean 4.14 Å", "Voronoi_volume_A3": 16.1}, "guest_to_neighbours_A": {"Mo": [2.66, 2.66, 2.69, 2.72, 2.74, 2.81, 3.03, 3.05, 3.08, 3.2], "Ti": [2.69, 3.01, 3.09], "N": [3.56, 4.41, 4.43]}, "guest_Voronoi_volume_A3": 15.8, "largest_move_of_the_host_A": 0.09, "guest_Bader_charge_e": -0.73, "guest_Hirshfeld_moment_muB": 0.0, "segregation_energy_eV": -0.43}}, {"form": "in place of Mo, 1.2 Å from the plane", "such_places_per_nm2": 1.02, "r²SCAN": {"site_without_the_guest": {"neighbours": "10 Mo at a mean 2.89 Å and 3 Ti at a mean 2.92 Å", "Voronoi_volume_A3": 16.1}, "guest_to_neighbours_A": {"Ti": [2.66, 2.87, 2.99], "Mo": [2.67, 2.72, 2.72, 2.78, 2.79, 2.81, 3.0, 3.07, 3.11, 3.15]}, "guest_Voronoi_volume_A3": 15.8, "largest_move_of_the_host_A": 0.1, "guest_Bader_charge_e": -0.8, "guest_Hirshfeld_moment_muB": 0.0, "segregation_energy_eV": -0.4}}, {"form": "in place of Mo, 1.2 Å from the plane", "such_places_per_nm2": 1.02, "r²SCAN": {"site_without_the_guest": {"neighbours": "10 Mo at a mean 2.90 Å, 3 Ti at a mean 2.98 Å and 3 N at a mean 4.08 Å", "Voronoi_volume_A3": 16.4}, "guest_to_neighbours_A": {"Mo": [2.68, 2.68, 2.7, 2.7, 2.74, 2.82, 3.05, 3.07, 3.1, 3.22], "Ti": [2.7, 2.93, 3.2], "N": [3.56, 4.29]}, "guest_Voronoi_volume_A3": 16.0, "largest_move_of_the_host_A": 0.1, "guest_Bader_charge_e": -0.73, "guest_Hirshfeld_moment_muB": 0.0, "segregation_energy_eV": -0.39}}, {"form": "in place of Mo, 1.2 Å from the plane", "such_places_per_nm2": 1.02, "r²SCAN": {"site_without_the_guest": {"neighbours": "10 Mo at a mean 2.89 Å and 3 Ti at a mean 2.92 Å", "Voronoi_volume_A3": 16.2}, "guest_to_neighbours_A": {"Ti": [2.66, 2.92, 2.94], "Mo": [2.68, 2.71, 2.73, 2.76, 2.79, 2.81, 3.01, 3.11, 3.13, 3.13]}, "guest_Voronoi_volume_A3": 15.9, "largest_move_of_the_host_A": 0.12, "guest_Bader_charge_e": -0.79, "guest_Hirshfeld_moment_muB": 0.0, "segregation_energy_eV": -0.38}}, {"form": "in place of Mo, 1.2 Å from the plane", "such_places_per_nm2": 1.02, "r²SCAN": {"site_without_the_guest": {"neighbours": "10 Mo at a mean 2.90 Å and 3 Ti at a mean 2.94 Å", "Voronoi_volume_A3": 16.3}, "guest_to_neighbours_A": {"Ti": [2.68, 2.86, 3.05], "Mo": [2.7, 2.71, 2.74, 2.75, 2.79, 2.8, 3.03, 3.1, 3.13, 3.14]}, "guest_Voronoi_volume_A3": 16.0, "largest_move_of_the_host_A": 0.14, "guest_Bader_charge_e": -0.78, "guest_Hirshfeld_moment_muB": 0.0, "segregation_energy_eV": -0.32}}, {"form": "in place of Mo, 1.2 Å from the plane (the roomiest site)", "such_places_per_nm2": 1.02, "r²SCAN": {"site_without_the_guest": {"neighbours": "10 Mo at a mean 2.91 Å, 3 Ti at a mean 2.97 Å and 3 N at a mean 3.97 Å", "Voronoi_volume_A3": 16.5}, "guest_to_neighbours_A": {"Mo": [2.7, 2.71, 2.75, 2.76, 2.78, 2.79, 3.06, 3.08, 3.15, 3.17], "Ti": [2.72, 2.78, 3.22], "N": [3.64, 4.04, 4.05]}, "guest_Voronoi_volume_A3": 16.2, "largest_move_of_the_host_A": 0.1, "guest_Bader_charge_e": -0.76, "guest_Hirshfeld_moment_muB": 0.0, "segregation_energy_eV": -0.26}}, {"form": "in place of Mo, 3.4 Å from the plane (the tightest site)", "such_places_per_nm2": 1.02, "r²SCAN": {"site_without_the_guest": {"neighbours": "14 Mo at a mean 2.90 Å", "Voronoi_volume_A3": 15.5}, "guest_to_neighbours_A": {"Mo": [2.68, 2.7, 2.72, 2.72, 2.74, 2.75, 2.75, 2.78, 3.04, 3.05, 3.06, 3.09, 3.13, 3.13]}, "guest_Voronoi_volume_A3": 15.4, "largest_move_of_the_host_A": 0.12, "guest_Bader_charge_e": -0.46, "guest_Hirshfeld_moment_muB": 0.0, "segregation_energy_eV": 0.07}}], "lowest_form": {"segregation_energy_eV": {"r²SCAN": -0.44, "PBEsol": -0.42, "RPBE": -0.42}, "agreement": "The methods agree on the sign. In r²SCAN, PBEsol and RPBE the interface binds the guest. They span 0.02 eV, or 5% of the largest."}, "cohesion": {"method": "The cell is parted between its two materials by 13 Å of vacuum, with a dipole correction, and relaxed. The change in the work of separation is the guest's energy on the faces less that in its lowest form at the interface (Rice and Wang's measure), so a positive one strengthens it and a negative one embrittles it. This is ideal brittle parting, with no plasticity, and it matters only as far as the guest gathers there. r²SCAN relaxed 3 of the potential's forms on the faces. The two materials stay joined at the cell's second interface.", "lab_check": "This sort missed its lab check, of the sign of a guest's effect on adhesion. With the guest in the lowest form that counted on either face, r²SCAN (in some cases r²SCAN+rVV10) had the right sign in 12 of 13 cases where it lowers a measured adhesion, and in 6 of 11 where it raises one (3 of 11 before we found values on oxides' faces unsound, and stopped counting them). With the guest kept on the wire's face those were 9 of 13 and 9 of 11. Most of the measurements are loose, and a bare face can be far more reactive than a real one.", "doubts": ["Some of these results are doubtful; see the notes after them."], "with_the_guest_on_the_face_of_the_wire": {"form": "in place of Mo, 0.2 Å beneath the outermost plane of the face of Mo", "r²SCAN": {"site_without_the_guest": {"neighbours": "10 Mo at a mean 2.87 Å"}, "guest_to_neighbours_A": {"Mo": [2.54, 2.54, 2.75, 2.75, 2.76, 2.76, 2.9, 2.9, 3.13, 3.13]}, "largest_move_of_the_host_A": 0.05, "guest_Bader_charge_e": -0.56, "guest_Hirshfeld_moment_muB": 0.0, "change_in_work_function_eV": -0.05, "segregation_energy_eV": -0.86}, "PBEsol": {"guest_Hirshfeld_moment_muB": 0.0}, "RPBE": {"guest_Hirshfeld_moment_muB": 0.0}, "change_in_work_of_separation_eV_per_guest": {"r²SCAN": -0.42, "PBEsol": -0.38, "RPBE": -0.4}, "at_this_coverage": {"r²SCAN": {"J_m2": -0.07, "percent_of_the_clean_work": -1.3}}, "agreement": "The methods agree on the sign. In r²SCAN, PBEsol and RPBE it lowers the work of separation of the interface. They span 0.04 eV, or 10% of the largest."}, "with_the_guest_on_the_face_of_the_other_material": {"form": "added, 1.8 Å beyond the outermost plane of the face of TiN", "r²SCAN": {"guest_to_neighbours_A": {"Ti": [2.42, 2.42, 2.43], "N": [3.33, 3.38, 3.38]}, "largest_move_of_the_host_A": 0.03, "guest_Bader_charge_e": -0.91, "guest_Hirshfeld_moment_muB": 0.6, "change_in_work_function_eV": -0.21, "segregation_energy_eV": -0.65}, "PBEsol": {"guest_Hirshfeld_moment_muB": 0.2}, "RPBE": {"guest_Hirshfeld_moment_muB": 0.4}, "change_in_work_of_separation_eV_per_guest": {"r²SCAN": -0.21, "PBEsol": -0.08, "RPBE": -0.34}, "at_this_coverage": {"r²SCAN": {"J_m2": -0.03, "percent_of_the_clean_work": -0.7}}, "agreement": "The methods agree on the sign. In r²SCAN, PBEsol and RPBE it lowers the work of this parting, which isn't the easiest. They span 0.26 eV, or 76% of the largest."}, "notes_on_the_results": {"doubts": ["In r²SCAN, PBEsol and RPBE, on the faces, the cell without the guest is magnetic, and the guest can change its moments."]}}, "structure": {"about": "The lowest form at the interface, relaxed in r²SCAN, in Å, from the guest outwards. The interface is normal to z.", "cell": [[7.276, 2.573, 0.0], [-1.819, 12.863, 0.0], [1.408, 1.398, 23.122]], "atoms": "Ni 0.00 0.00 0.00; Mo 0.89 1.21 -2.20; Mo -0.89 2.51 0.04; Ti 0.15 -1.34 2.33; Mo -2.69 -0.06 0.03; Mo 2.69 -0.08 0.03; Mo -0.95 -1.38 -2.17; Mo 0.82 -2.70 0.04; Ti -1.44 1.23 2.34; Mo -1.82 1.18 -2.14; Mo 1.83 2.47 0.04; Mo 1.73 -1.35 -2.16; Ti 1.52 1.23 2.40; Mo -1.87 -2.63 0.04; N 0.09 0.38 3.54; Ti -2.83 -1.35 2.41; Ti 3.14 -1.34 2.41; Mo -0.04 3.76 -2.15; N -1.28 -2.17 3.56; Mo -3.64 2.47 0.06; Mo -0.06 -0.09 -4.40; Mo 3.53 -2.68 0.04; Ti 0.03 3.81 2.37; N 1.67 -2.17 3.55; Mo -3.67 -1.38 -2.18; Mo -0.07 -3.95 -2.18; N -2.85 0.38 3.58; N 3.03 0.38 3.59; Ti -1.15 -3.90 2.40; N -1.42 2.95 3.57; N 1.50 2.95 3.58; Ti 1.81 -3.89 2.39; Ti -1.33 -0.47 4.76; Ti 1.60 -0.47 4.77; Mo 2.70 3.76 -2.15; Mo 0.87 5.04 0.06; Mo -0.96 2.47 -4.39; Mo -2.78 3.76 -2.15; Mo 2.67 -0.09 -4.41; Mo -2.78 -0.10 -4.39; Ti 0.05 2.09 4.76; Mo 0.85 -2.66 -4.39; Mo 2.66 -3.95 -2.17; Mo -2.79 -3.95 -2.20; Ti -2.87 3.81 2.37; Mo 1.77 2.48 -4.40; Ti 2.93 3.81 2.38; Mo -1.03 -5.28 0.03; Mo -1.90 5.04 0.06; Mo -1.88 -2.67 -4.41; Mo 1.71 -5.28 0.04; Ti 0.23 -3.03 4.77; N 0.32 -4.74 3.55; Ti -2.87 2.10 4.77; Ti 2.99 2.10 4.78; N 0.15 -1.33 6.04; Mo -3.68 2.47 -4.37; Mo 3.57 -2.66 -4.39; Ti -2.72 -3.04 4.78; N -1.38 1.24 6.04; N 1.55 1.24 6.04; N -2.63 -4.74 3.56; Ti 3.18 -3.03 4.78; N 0.02 5.54 3.57; Mo 0.86 5.04 -4.38; N 3.26 -4.74 3.56; N -2.79 -1.33 6.04; Mo 0.85 1.19 -6.64; Ti 1.47 4.67 4.77; Ti -1.45 4.68 4.77; Mo -0.97 -1.38 -6.64; Ti 0.42 -6.47 2.38; Mo -0.97 -5.24 -4.39; Mo 1.76 6.33 -2.15; N 3.10 -1.33 6.04; Mo 0.85 -6.53 -2.15; Mo -1.88 5.05 -4.38; Ti 1.51 6.39 2.37; Mo -1.88 1.19 -6.64; Mo 1.76 -1.38 -6.64; Mo 1.76 -5.24 -4.39; Mo -1.89 -6.53 -2.16; N 0.05 3.81 6.03; N -2.90 5.55 3.56; N 2.94 5.53 3.57; N -1.22 -3.90 6.04; Ti 0.12 0.37 7.29; Ti -2.51 -6.47 2.38; N 1.73 -3.90 6.03; Ti -1.15 -5.60 4.78; Ti 1.78 -5.60 4.78; Mo -0.06 3.76 -6.62; N -2.88 3.82 6.03; Mo -0.06 -3.95 -6.63; Mo -3.70 -1.39 -6.64; Ti -1.29 -2.21 7.29; N 2.97 3.81 6.04; Ti 1.65 -2.21 7.29; Ti -2.81 0.38 7.30; Ti 3.05 0.37 7.30; Ti -1.38 2.96 7.30; Ti 1.54 2.95 7.30; Mo 2.63 7.59 0.05; Mo 2.67 3.76 -6.63; Mo -2.79 3.76 -6.62; Mo 2.67 -3.95 -6.62; Mo -2.79 -3.96 -6.64; N 4.67 -3.90 6.03; N -1.36 -0.49 8.51; N 1.57 -0.49 8.51; Ti 0.27 -4.77 7.29; N 0.08 2.10 8.50; Mo -0.07 -0.10 -8.88; Ti 4.59 -2.20 7.29; N 1.46 6.39 6.03; N -1.48 6.39 6.03; N 0.18 -3.07 8.51; Ti 2.90 7.26 4.78; Ti 0.02 5.53 7.30; N -2.84 2.10 8.50; Mo -0.98 2.46 -8.86; N 3.00 2.09 8.50; Mo 2.67 -0.09 -8.88; Ti 3.22 -4.76 7.29; Mo 0.86 -2.67 -8.87; Mo -2.80 -0.10 -8.88; Mo 1.76 6.33 -6.62; Mo 0.85 -6.53 -6.62; Mo 1.75 2.47 -8.87; Mo -2.79 -7.82 -4.39; Mo -1.87 -2.67 -8.87; N -2.77 -3.07 8.52; Mo -1.88 -6.53 -6.62; N 3.14 -3.06 8.51; Ti -2.92 5.53 7.29; Ti 2.96 5.53 7.30; Ti 0.07 -1.34 9.70; N -1.41 4.68 8.50; N 1.52 4.68 8.50; Ti -1.38 1.24 9.70; Ti 1.52 1.24 9.70; Mo -3.72 2.46 -8.85; Ti -2.85 -1.34 9.70; Mo 0.83 5.04 -8.84; Ti 3.01 -1.34 9.69; N -1.17 -5.63 8.50; Mo -0.95 -5.25 -8.84; Mo -1.89 5.04 -8.83; N 1.79 -5.62 8.50; Mo 1.76 -5.25 -8.83; Ti 0.10 3.82 9.70; Ti -1.31 -3.91 9.68; Ti 1.67 -3.90 9.67; Ti -2.83 3.83 9.69; Ti 3.00 3.82 9.70; Mo -3.68 -5.24 -8.85; Mo 0.81 1.18 -11.10; Mo -0.94 -1.37 -11.10; Mo 1.81 -1.35 -11.08; Mo -1.95 1.16 -11.10; Ti 4.65 -3.89 9.67; N 2.92 7.25 8.50; Mo -0.15 3.72 -11.07; Ti -1.46 6.41 9.67; Ti 1.50 6.41 9.68; Mo 0.00 -3.92 -11.08; Mo -3.70 -1.38 -11.10; Mo -2.85 3.72 -11.05; Mo -2.73 -3.92 -11.08; Mo 2.72 -3.94 -11.08; Mo -4.70 1.15 -11.09; Mo -2.79 -7.82 -8.82; Mo 1.74 6.30 -11.05; Mo 0.87 -6.54 -11.07; Mo -1.84 -6.52 -11.09"}, "run_times": ["relaxations with the learned potential PET-MAD, which propose the guest's sites, 3 runs (128 to 175 atoms): 125 to 246 s each on 16 vCPUs (AMD EPYC, Intel Xeon).", "r²SCAN relaxation, 3 runs (128 to 175 atoms): 151 to 482 s each on 8 vCPUs (AMD EPYC, Intel Xeon).", "r²SCAN relaxation, 5 runs (128 to 175 atoms): 503 to 1,581 s each on 16 vCPUs (AMD EPYC, Intel Xeon).", "r²SCAN single point, with a search for lower electronic states, in the DFT code, 3 runs (128 to 175 atoms): 35 to 68 s each on one H200.", "r²SCAN single point, with a search for lower electronic states, in the DFT code, 11 runs (128 to 176 atoms): 37 to 105 s each on one H100.", "PBEsol stresses of the perfect crystal, for its lattice, in the DFT code (1 atoms): 5 s on 16 vCPUs (AMD EPYC).", "PBEsol single point, with a search for lower electronic states, in the DFT code, 6 runs (128 to 176 atoms): 31 to 48 s each on one H100.", "PBEsol single point, with a search for lower electronic states, in the DFT code (128 atoms): 269 s on 16 vCPUs (AMD EPYC).", "RPBE stresses of the perfect crystal, for its lattice, in the DFT code (1 atoms): 4 s on 16 vCPUs (AMD EPYC).", "RPBE single point, with a search for lower electronic states, in the DFT code, 5 runs (128 to 176 atoms): 21 to 45 s each on one H100.", "RPBE single point, with a search for lower electronic states, in the DFT code (128 atoms): 164 s on 16 vCPUs (AMD EPYC).", "r²SCAN relaxation, in which at least one calculation stopped for want of memory, 5 runs: 805 to 1,319 s each on 16 vCPUs (AMD EPYC, Intel Xeon).", "r²SCAN relaxation, 9 runs (175 to 176 atoms): 28 to 49 s each on one H100.", "r²SCAN relaxation (175 atoms): 43 s on one H200.", "RPBE single point, with a search for lower electronic states, in the DFT code (175 atoms): 37 s on one H200."]}